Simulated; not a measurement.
{"series": "A molecule breaks one of a surface atom's bonds (the proton's relay: none; the surface: Ge(110), with one H on each top Ge atom; the site: 1; the bond: to *GeH (a chain bond); the atom's end groups: Cl; the atom's bonds to the solid: 3)", "what_changes": "the etchant", "about": "These values are gathered from the members' own records, and the series may have further members that aren't given here. A pair of members is compared in the methods that have both. The methods disagree on it if two put it in opposite orders, each by more than any stated margin, and it's otherwise too close to tell if one is within that margin. Signs are counted likewise. A percentage is null where the mean size is within the margin. Agreement between methods doesn't show that they're right.", "quantities": [{"quantity": "the barrier from the lowest earlier minimum on the surface to the saddle, in eV"}, {"quantity": "the largest rise on the whole way from the reactants to the products, any desorption included, in eV"}, {"quantity": "the saddle's energy from the gas, in eV"}, {"quantity": "the reaction energy, in eV", "methods_and_checks": [{"for": ["Cl₂", "HCl"], "about": "Plane-wave PAW DFT on slabs in VASP 6.6.1, with no zero-point terms. A learned potential proposed the structures, r²SCAN+rVV10 converged them, and any other method is a single point on those. Where 17 saddles from the same search were set against experiments, mostly for small molecules on silicon and metals, r²SCAN+rVV10's energy from the gas was off by 0.38 eV on average (70% of their mean size), and too low in 16. Against seven measured activation energies of eliminations from silanes, halodisilanes and germanes in the gas, r²SCAN+rVV10 with zero-point terms was off by 0.18 eV on average (8%), and missed our mark on the changes between like reactions (0.28 eV off, or about 100% of their mean size). On those molecules ωB97M-V (7%) and CCSD(T) (5%) met our marks. The highest step of one atom's removal didn't predict the measured activation energies of eight whole etches of Si and SiO₂, and missed our mark. Three of those, all by halogens or their atoms, had a stage for which no path to a stable product was found, and the other five were off by 0.8 eV on average (about 80%). These checks, and any counts of repeated searches, are from calculations in our DFT code, another code. The quickest 26 of 28 steps that were searched afresh in both codes had the same sort of outcome, though in one a search found only a part of the path. Their r²SCAN+rVV10 barriers and other energies differed by a mean 0.018 eV (under 2%), and by at most 0.05 eV but for two reaction energies (0.13 and 0.28 eV), whose searches probably found different products. The other 2 weren't compared. RPBE has no dispersion term, so can put a state that dispersion binds, as it does a large adsorbed molecule, far too high. The methods' agreement is therefore also counted without it."}, {"for": ["HF", "H₂O"], "about": "Plane-wave PAW DFT on slabs in VASP 6.6.1, with no zero-point terms. A learned potential proposed the structures, r²SCAN+rVV10 converged them, and any other method is a single point on those. Where 17 saddles from the same search were set against experiments, mostly for small molecules on silicon and metals, r²SCAN+rVV10's energy from the gas was off by 0.38 eV on average (70% of their mean size), and too low in 16. Against seven measured activation energies of eliminations from silanes, halodisilanes and germanes in the gas, r²SCAN+rVV10 with zero-point terms was off by 0.18 eV on average (8%), and missed our mark on the changes between like reactions (0.28 eV off, or about 100% of their mean size). On those molecules ωB97M-V (7%) and CCSD(T) (5%) met our marks. The highest step of one atom's removal didn't predict the measured activation energies of eight whole etches of Si and SiO₂, and missed our mark. Three of those, all by halogens or their atoms, had a stage for which no path to a stable product was found, and the other five were off by 0.8 eV on average (about 80%). These checks, and any counts of repeated searches, are from calculations in our DFT code, another code. The quickest 26 of 28 steps that were searched afresh in both codes had the same sort of outcome, though in one a search found only a part of the path. Their r²SCAN+rVV10 barriers and other energies differed by a mean 0.018 eV (under 2%), and by at most 0.05 eV but for two reaction energies (0.13 and 0.28 eV), whose searches probably found different products. The other 2 weren't compared. RPBE has no dispersion term, so can put a state that dispersion binds, as it does a large adsorbed molecule, far too high. The methods' agreement is therefore also counted without it. A value “on a cluster” is a hybrid's on the slab, corrected to the named method on a cluster that is cut from it, and so isn't independent of that hybrid's."}], "members": [{"member": "Cl₂", "note": "Its own record lists a doubt. A search for the etchant's first reaction there has a record of its own. It's to the lowest product found. ", "r²SCAN+rVV10": -1.55, "HSE06-D3(BJ)": -1.52, "rev-vdW-DF2": -1.36, "RPBE": -0.47}, {"member": "HCl", "r²SCAN+rVV10": 1.01, "HSE06-D3(BJ)": 1.02, "rev-vdW-DF2": 1.02, "RPBE": 1.66}, {"member": "HF", "note": "It's to the lowest product found, which is at another bond or site than the path. The path's own is +0.90 eV in r²SCAN+rVV10. ", "r²SCAN+rVV10": 0.59, "HSE06-D3(BJ)": 0.8, "rev-vdW-DF2": 0.68, "RPBE": 1.15}, {"member": "H₂O", "r²SCAN+rVV10": 1.2, "HSE06-D3(BJ)": 1.35, "rev-vdW-DF2": 1.25, "RPBE": 1.85, "ωB97M-V on a cluster": 1.18}], "agreement": {"margin": 0.03, "all methods but RPBE and ωB97M-V on a cluster": {"on_each_member's_sign": {"agree": 4, "disagree": 0}, "on_each_pair's_order": {"agree": 6, "disagree": 0}}, "all methods": {"on_each_member's_sign": {"agree": 4, "disagree": 0}, "on_each_pair's_order": {"agree": 6, "disagree": 0}}, "HSE06-D3(BJ) against r²SCAN+rVV10": {"on_each_member's_sign": {"agree": 4, "disagree": 0}, "on_each_pair's_order": {"agree": 6, "disagree": 0}, "mean_difference": 0.1, "mean_absolute_difference_as_percent_of_the_mean_size": 9.2, "mean_absolute_difference_in_changes_between_members_as_percent_of_their_mean_size": 8.3}, "rev-vdW-DF2 against r²SCAN+rVV10": {"on_each_member's_sign": {"agree": 4, "disagree": 0}, "on_each_pair's_order": {"agree": 6, "disagree": 0}, "mean_difference": 0.085, "mean_absolute_difference_as_percent_of_the_mean_size": 7.8, "mean_absolute_difference_in_changes_between_members_as_percent_of_their_mean_size": 6.7}, "RPBE against r²SCAN+rVV10": {"on_each_member's_sign": {"agree": 4, "disagree": 0}, "on_each_pair's_order": {"agree": 6, "disagree": 0}, "mean_difference": 0.735, "mean_absolute_difference_as_percent_of_the_mean_size": 67.6, "mean_absolute_difference_in_changes_between_members_as_percent_of_their_mean_size": 18.0}}}, {"quantity": "the adsorption energy, in eV", "methods_and_checks": ["Plane-wave PAW DFT on slabs in VASP 6.6.1, with no zero-point terms. A learned potential proposed the structures, r²SCAN+rVV10 converged them, and any other method is a single point on those. Where 17 saddles from the same search were set against experiments, mostly for small molecules on silicon and metals, r²SCAN+rVV10's energy from the gas was off by 0.38 eV on average (70% of their mean size), and too low in 16. Against seven measured activation energies of eliminations from silanes, halodisilanes and germanes in the gas, r²SCAN+rVV10 with zero-point terms was off by 0.18 eV on average (8%), and missed our mark on the changes between like reactions (0.28 eV off, or about 100% of their mean size). On those molecules ωB97M-V (7%) and CCSD(T) (5%) met our marks. The highest step of one atom's removal didn't predict the measured activation energies of eight whole etches of Si and SiO₂, and missed our mark. Three of those, all by halogens or their atoms, had a stage for which no path to a stable product was found, and the other five were off by 0.8 eV on average (about 80%). These checks, and any counts of repeated searches, are from calculations in our DFT code, another code. The quickest 26 of 28 steps that were searched afresh in both codes had the same sort of outcome, though in one a search found only a part of the path. Their r²SCAN+rVV10 barriers and other energies differed by a mean 0.018 eV (under 2%), and by at most 0.05 eV but for two reaction energies (0.13 and 0.28 eV), whose searches probably found different products. The other 2 weren't compared. RPBE has no dispersion term, so can put a state that dispersion binds, as it does a large adsorbed molecule, far too high. The methods' agreement is therefore also counted without it. A value “on a cluster” is a hybrid's on the slab, corrected to the named method on a cluster that is cut from it, and so isn't independent of that hybrid's."], "members": [{"member": "HF", "r²SCAN+rVV10": -0.32, "HSE06-D3(BJ)": -0.29, "rev-vdW-DF2": -0.3, "RPBE": -0.14}, {"member": "H₂O", "r²SCAN+rVV10": -0.24, "HSE06-D3(BJ)": -0.22, "rev-vdW-DF2": -0.23, "RPBE": -0.04, "ωB97M-V on a cluster": -0.22}], "agreement": {"margin": 0.03, "all methods but RPBE and ωB97M-V on a cluster": {"on_each_member's_sign": {"agree": 2, "disagree": 0}, "on_each_pair's_order": {"agree": 1, "disagree": 0}}, "all methods": {"on_each_member's_sign": {"agree": 2, "disagree": 0}, "on_each_pair's_order": {"agree": 1, "disagree": 0}}, "HSE06-D3(BJ) against r²SCAN+rVV10": {"on_each_member's_sign": {"agree": 2, "disagree": 0}, "on_each_pair's_order": {"agree": 1, "disagree": 0}, "mean_difference": 0.025, "mean_absolute_difference_as_percent_of_the_mean_size": 8.9, "mean_absolute_difference_in_changes_between_members_as_percent_of_their_mean_size": 12.5}, "rev-vdW-DF2 against r²SCAN+rVV10": {"on_each_member's_sign": {"agree": 2, "disagree": 0}, "on_each_pair's_order": {"agree": 1, "disagree": 0}, "mean_difference": 0.015, "mean_absolute_difference_as_percent_of_the_mean_size": 5.4, "mean_absolute_difference_in_changes_between_members_as_percent_of_their_mean_size": 12.5}, "RPBE against r²SCAN+rVV10": {"on_each_member's_sign": {"agree": 2, "disagree": 0}, "on_each_pair's_order": {"agree": 1, "disagree": 0}, "mean_difference": 0.19, "mean_absolute_difference_as_percent_of_the_mean_size": 67.9, "mean_absolute_difference_in_changes_between_members_as_percent_of_their_mean_size": 25.0}}}]}